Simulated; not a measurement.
{"formula": "Co4InGe6", "space_group": "I-42m", "property": "plasma frequency and Fermi velocity", "method": {"name": "r²SCAN", "program": "The DFT code and BoltzTraP2 26.3.1", "known_error": "In our tests on 28 metals, its plasma frequencies missed the measured ones by 13% in the median and were mostly too high, most of all in the magnets Fe and FeSn, at 1.7 and 2.6 times the measured."}, "notes": ["BoltzTraP2 interpolated the bands from 288 irreducible k-points. The sums over the Fermi surface are at 300 K, without spin–orbit coupling. The plasma frequency is Drude's, unscreened. All electrons are taken to have one mean free path λ, which isn't calculated. Correlations that make electrons heavier are left out.", "The remaining notes are on the crystal's structure and ground state.", "r²SCAN puts the magnetic metals Cr, Fe and Co too low in energy beside many of their compounds, so one that has been made can seem unstable, most of all where that element is among its competing phases."], "structure": {"cell": {"a": 6.127, "c": 8.725}, "sites": [["Co", "8i", 0.1883, 0.1883, 0.4221], ["In", "2a", 0, 0, 0], ["Ge", "4c", 0, 0.5, 0], ["Ge", "8i", 0.1601, 0.1601, 0.7034]], "relaxed_in": "r²SCAN", "starting_structure": "a calculated one, made by putting other elements into a structure from the Materials Project or the Crystallography Open Database and relaxing it with the learned potential PET-OMat"}, "values": {"plasma_frequency_eV": 3.31, "rms_fermi_velocity_1e5_m_per_s": 3.62, "resistivity_times_mean_free_path_1e-16_ohm_m2": 18.3, "lowest_plasma_frequency_eV": 2.28, "highest_plasma_frequency_eV": 3.72, "resistivity_times_mean_free_path_along_best_axis_1e-16_ohm_m2": 15.3, "resistivity_times_mean_free_path_along_worst_axis_1e-16_ohm_m2": 30.5}, "ground_state": {"method": "r²SCAN", "program": "dft", "energy_above_hull_meV_per_atom": 56, "magnetic_order": "none"}, "notes_on_the_results": {"notes": ["The plasma frequency is 3.72 eV in the ab plane and 2.28 along c, with a root mean square of 3.31. On their own k-mesh, these sums have 0.48 states per eV and atom at the Fermi level.", "The resistivity times λ is 15.3 × 10⁻¹⁶ Ω m² in the ab plane and 30.5 along c, with a harmonic mean of 18.3."]}, "run_times": {"this_property": ["r²SCAN single point with band energies (11 atoms, 7×7×7 k-mesh, bands at 50 k-points): 27 s on 4 vCPUs (AMD EPYC).", "r²SCAN single point with band energies, 4 runs (11 atoms, 7×7×7 k-mesh): from 14 s (bands at 126 k-points) to 30 s (bands at 320 k-points) on 16 vCPUs (AMD EPYC), summing to 91 s.", "BoltzTraP2, band interpolation and Boltzmann transport, 3 runs (11 atoms, 6 bands): from 4 s (50 irreducible k-points) to 5 s (288 irreducible k-points) on 4 vCPUs (AMD EPYC), summing to 14 s.", "Together these used 27 vCPU-minutes."]}}